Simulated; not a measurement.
{"formula": "HoRhSn", "space_group": "P-62m", "property": "plasma frequency and Fermi velocity", "method": {"name": "r²SCAN", "program": "Our DFT code and BoltzTraP2 26.3.1", "known_error": "In our tests on 28 metals, its plasma frequencies missed the measured ones by 13% in the median and were mostly too high, most of all in the magnets Fe and FeSn, at 1.7 and 2.6 times the measured."}, "notes": ["BoltzTraP2 interpolated the bands from 247 irreducible k-points. The sums over the Fermi surface are at 300 K, without spin–orbit coupling. The plasma frequency is Drude's, unscreened. All electrons are taken to have one mean free path λ, which isn't calculated. Correlations that make electrons heavier are left out.", "The remaining notes are on the crystal's structure and ground state.", "Ho is calculated as trivalent, with its 4f electrons held in the core, so their moment and levels are left out. Its PAW file is pslibrary's, regenerated with an added f projector that was set by agreement with VASP.", "The ground state's values with spin–orbit coupling are our DFT code's without it, plus the changes that VASP finds in r²SCAN, since our DFT code can't add it with our PAW files that hold 4f electrons in the core."], "caution": "The crystal's structure or ground state is in some doubt; see the notes after the results.", "structure": {"cell": {"a": 7.555, "c": 3.746}, "sites": [["Ho", "3f", 0.4046, 0, 0], ["Rh", "1a", 0, 0, 0], ["Rh", "2d", "1/3", "2/3", 0.5], ["Sn", "3g", 0.7359, 0, 0.5]], "relaxed_in": "r²SCAN", "starting_structure": "a measured one from the Crystallography Open Database"}, "values": {"plasma_frequency_eV": 3.31, "rms_fermi_velocity_1e5_m_per_s": 4.11, "resistivity_times_mean_free_path_1e-16_ohm_m2": 20.8, "lowest_plasma_frequency_eV": 2.8, "highest_plasma_frequency_eV": 4.15, "resistivity_times_mean_free_path_along_best_axis_1e-16_ohm_m2": 13.3, "resistivity_times_mean_free_path_along_worst_axis_1e-16_ohm_m2": 28.9}, "ground_state": {"method": "r²SCAN", "program": "our DFT code", "energy_above_hull_meV_per_atom": 0, "magnetic_order_without_4f_moments": "none"}, "notes_on_the_results": {"notes": ["The plasma frequency is 2.80 eV in the ab plane and 4.15 along c, with a root mean square of 3.31. On their own k-mesh, these sums have 0.51 states per eV and atom at the Fermi level.", "The resistivity times λ is 28.9 × 10⁻¹⁶ Ω m² in the ab plane and 13.3 along c, with a harmonic mean of 20.8.", "The remaining notes are on the crystal's structure and ground state.", "Learned potentials relaxed some other structures of this formula and put them higher, and DFT didn't calculate them, so one may still be lower."]}, "run_times": {"this_property": ["Our DFT code, r²SCAN single point with band energies (9 atoms, 297 k-points, bands at 49 k-points): 23 s on 4 vCPUs (AMD EPYC).", "Our DFT code, r²SCAN single point with band energies, 4 runs (9 atoms, 297 k-points): from 15 s (bands at 120 k-points) to 20 s (bands at 320 k-points) on 16 vCPUs (AMD EPYC), summing to 73 s.", "BoltzTraP2, band interpolation and Boltzmann transport, 3 runs (9 atoms, 6 bands): from 3 s (247 irreducible k-points) to 5 s (120 irreducible k-points) on 4 vCPUs (AMD EPYC), summing to 13 s.", "Together these used 22 vCPU-minutes."]}}